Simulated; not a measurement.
{"formula": "Ag2SnTeS2", "space_group": "Imm2", "property": "vacancy", "of": {"defect": "Ag vacancy", "charge": 0}, "method": {"name": "r²SCAN+rVV10 supercell, relaxed in a fixed cell", "program": "dft", "known_error": "In 25 pure metals the vacancy's energy was 0.3 eV from the measured one on average and up to 1.1 eV off, and five vacancies other than O's in compounds with a gap were 0.2 to 1.1 eV too low; no alloy or metallic compound was checked, and of magnetic compounds only two oxides, whose O vacancies were 0.3 and 0.9 eV too high."}, "notes": ["It is in a supercell of 72 atoms that repeats every 12.1 Å.", "In the compound the chemical potential of Ag is at most its element's, and wherever it is lower, the vacancy costs less by as much.", "This functional tends to spread holes that may really be localised, with a distortion and a deep level, and no starting structure was made to localise a single one.", "Only the neutral defect was calculated, though in a crystal with a gap a charged one may cost less.", "The values leave out spin–orbit coupling.", "The remaining notes are on the crystal's structure and ground state.", "r²SCAN+rVV10 puts Cu's and Ag's filled d levels too high, so such a compound's gap is typically 0.6 to 1.1 eV too narrow, and can close."], "caution": "Some of these results are doubtful; see the notes after them.", "values": {"formation_energy_with_its_atom_put_in_its_element_eV": 0.62, "the_same_with_no_atom_moved_eV": 0.91, "element_as": "fcc Ag (space group Fm-3m)", "change_of_net_moment_muB": null}, "structure": {"cell": {"a": 4.295, "b": 12.346, "c": 6.053}, "sites": [["Ag", "4d", 0, 0.3155, 0], ["Sn", "2a", 0, 0, 0.0825], ["Te", "2b", 0, 0.5, 0.284], ["S", "4d", 0, 0.1661, 0.286]], "relaxed_in": "r²SCAN+rVV10", "starting_structure": "a calculated one, made by putting other elements into a structure from the Materials Project or the Crystallography Open Database and relaxing it with the learned potential PET-OMat"}, "ground_state": {"method": "r²SCAN+rVV10", "program": "dft", "energy_above_hull_meV_per_atom": 67, "magnetic_order": "none"}, "notes_on_the_results": {"notes": ["Relaxing moves the nearest atoms: 3 S by 0.12 to 0.22 Å inwards; 1 Te by 0.33 Å inwards.", "It has no moment in this cell, where both spins share an odd number of electrons equally, though a lone vacancy would have at least one unpaired. The crystal's gap in r²SCAN+rVV10 is 0.34 eV, and the vacancy leaves 1.0 holes in the valence band or near it. Electrons or holes crowd the band of so small a cell, and an estimate of that, 0.16 eV, has been taken off the energy. Even so, the vacancy's energy can lie 0.5 eV from a lone one's.", "A learned potential (PET-OMat) gave DFT its first guess, and found no other low minimum by pushing the atoms around this vacancy. From the undistorted crystal, DFT reached the same energy."]}, "run_times": {"this_property": ["The learned potential PET-OMat, relaxations of a supercell with a vacancy (71 atoms, 1 defect position): 39 s on 16 vCPUs (AMD EPYC).", "r²SCAN+rVV10 relaxation in a fixed cell (71 atoms, 8 k-points, 5 steps): 39 s on 16 vCPUs (AMD EPYC).", "r²SCAN+rVV10 relaxation in a fixed cell, 2 runs (8 k-points): 6 s (72 atoms, 5 steps) and 7 s (71 atoms, 7 steps) on one H100 GPU.", "r²SCAN+rVV10 single point, 6 runs: from 56 s (71 atoms, 8 k-points) to 3.2 min (71 atoms, 3×3×3 k-mesh) on 16 vCPUs, summing to 12 min.", "r²SCAN+rVV10 single point (71 atoms, 8 k-points, spin-polarised): 6 s on one H100 GPU.", "r²SCAN+rVV10 single point, 2 runs (6 atoms): 7 s (96 k-points) and 14 s (324 k-points) on 4 vCPUs (Intel Xeon).", "Together these used 3.4 vCPU-hours and 19 s of an H100.", "Its runs, timed or not, include those on the perfect crystal, but not any shared ones behind its element's energy."]}}